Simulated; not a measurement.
{"formula": "KTlOs2O8", "space_group": "C2/m", "property": "magnetic ground state among collinear orders", "method": {"name": "r²SCAN", "program": "dft", "known_error": "On insulators without a U in our tests, it told rightly whether a magnet has a net moment or is an antiferromagnet in 124 of 135, missed measured ordered moments by 0.4 μB on average, and gave an order to 9 of 22 that really have none. Its competing phases and elements may have used any of our builds. Put on one zero, their energies agreed within 0.13 meV per atom in nine of ten, but about one magnetic run in fifty ended in another state."}, "notes": ["The moments are spins alone, and a site's is that within a sphere whose radius is about 0.4 of its atom's shortest bond.", "A label such as O2 counts that element's sites, in the structure's order.", "The values with spin–orbit coupling rest on a further run, with no atom moved and the spins started along c. All the others leave it out."], "caution": "Some of these results are doubtful; see the notes after them.", "structure": {"cell": {"a": 10.564, "b": 6.218, "c": 8.141, "beta": 90.04}, "sites": [["K", "2a", 0, 0, 0], ["Tl", "2c", 0, 0, 0.5], ["Os", "4i", 0.3378, 0, 0.1784], ["O", "4i", 0.1823, 0, 0.2505], ["O", "4i", 0.3557, 0, 0.9666], ["O", "8j", 0.096, 0.2589, 0.754]], "relaxed_in": "r²SCAN", "starting_structure": "a calculated one from the Alexandria database"}, "values": {"magnetic_order": "antiferromagnetic", "kind_of_order_is_decided_in_this_method": true, "net_moment_μB_per_formula_unit": 0.0, "site_moments_μB": {"Os": [0.29, -0.29], "O2": [0.11, -0.11], "O3": [0.09, -0.09], "O1": [0.09, -0.09]}, "with_spin_orbit": {"sizes_of_spin_moments_μB": {"Os": 0.29}}, "without_it_on_the_same_k_points": {"sizes_of_spin_moments_μB": {"Os": 0.29}}, "list_of_orders_from_another_structure_or_filling": [{"order": "parallel spins", "energy_meV_per_magnetic_atom": 0}, {"order": "spins opposed in half of the Os–Os pairs at 4.60 Å and 1/3 at 6.35 Å", "energy_meV_per_magnetic_atom": 6.7}, {"order": "spins opposed in none of the Os–Os pairs at 4.60 Å and all at 6.35 Å", "energy_meV_per_magnetic_atom": 6.9}, {"order": "spins opposed in 1/3 of the Os–Os pairs at 4.60 Å and 1/3 at 6.35 Å", "energy_meV_per_magnetic_atom": 7.2}, {"order": "spins opposed in all of the Os–Os pairs at 4.60 Å and none at 6.35 Å", "energy_meV_per_magnetic_atom": 17.0}, {"order": "the ground state's order (spins opposed in all of the Os–Os pairs at 4.60 Å and all at 6.35 Å)", "energy_meV_per_magnetic_atom": 25}]}, "ground_state": {"method": "r²SCAN", "program": "dft", "energy_above_hull_meV_per_atom": 80}, "notes_on_the_results": {"notes": ["By their coarse meshes of k-points, the list's energies can be several meV off.", "The runs in the list of orders had another structure, spin state or filling of the orbitals than the ground state, so their energies don't measure the coupling of its spins.", "The crystal's relaxation began in space group P-3m1 with 12 atoms in the primitive cell, and didn't keep that symmetry.", "Spins are opposed in all of the Os–Os pairs at 4.49 Å and in all at 4.64 Å. The spins form alternating (001) layers, 2.9 to 5.2 Å apart.", "This is the lowest state found from 14 collinear starts. The list's distances and energies, per Os, are from rougher runs with fewer k-points, on the structure to which parallel spins first relaxed. With the two compared states relaxed and with the full k-points, this state lies 4.5 meV per Os below parallel spins. The list leaves out further states, from +7.4 up.", "This order ends lower than in the list, after a relaxation that strains the crystal by up to 2.2% and shifts atoms by up to 0.24 Å.", "Parallel spins gain 73 meV per Os on leaving the crystal's symmetry, under which the electrons share a degenerate level's orbitals equally. That comes from filling some of those orbitals rather than others, together with the distortion, and mostly from the filling if the atoms hardly move. The comparison of the orders allows for it.", "Where a spin is spread over several atoms, as here, the gap in r²SCAN was typically about half of HSE06's in our tests."]}}